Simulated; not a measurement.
{"formula": "ScCo2Sn2", "space_group": "Pmmn", "property": "magnetic ground state among collinear orders", "method": {"name": "r²SCAN", "program": "dft", "known_error": "On metals of V to Ni other than oxides and halides in our tests, it told rightly whether a magnet has a net moment or is an antiferromagnet in 82 of 96, made strong magnets' net moments 14% too large on average, and gave moments to 13 of 22 that have no magnetic order. Its competing phases and elements may have used any of our builds. Put on one zero, their energies agreed within 0.13 meV per atom in nine of ten, but about one magnetic run in fifty ended in another state."}, "notes": ["The moments are spins alone, and a site's is that within a sphere whose radius is about 0.4 of its atom's shortest bond.", "A label such as Co1 counts that element's sites, in the structure's order.", "The values with spin–orbit coupling rest on a further run, with no atom moved and the spins started along c. All the others leave it out.", "r²SCAN puts the magnetic metals Cr, Fe and Co too low in energy beside many of their compounds, so one that has been made can seem unstable, most of all where that element is among its competing phases. r²SCAN puts grey tin, the reference for Sn, about 0.1 eV per atom too far below white tin, the metal (against the real difference in Mehl et al., arXiv:2010.07168). So a metal's formation energy can be about 0.1 eV too high for each Sn atom, as our fit to measured intermetallics also finds, with a wide scatter. That changes its energy above the hull only where elemental Sn is a competing phase.", "Plain r²SCAN's moments in the antiferromagnetic metals that we tested were about right where the measured ones are large, but 1 to 2 μB too high where those are about 2 μB or less. Plain r²SCAN also gives moments, small or large, to many metals that have no magnetic order."], "caution": "Some of these results are doubtful; see the notes after them.", "values": {"magnetic_order": "antiferromagnetic", "kind_of_order_is_decided_in_this_method": true, "net_moment_μB_per_formula_unit": 0.0, "site_moments_μB": {"Co1": [1.28, -1.28], "Co2": [0.66, -0.66]}, "with_spin_orbit": {"sizes_of_spin_moments_μB": {"Co": {"from": 0.68, "to": 1.29}}}, "without_it_on_the_same_k_points": {"sizes_of_spin_moments_μB": {"Co": {"from": 0.68, "to": 1.3}}}, "list_of_orders": [{"order": "the ground state's order (spins opposed in none of the Co1–Co2 pairs at 3.07 Å, half of the Co1–Co1 pairs at 3.07 Å, all at 4.30 Å, all at 4.39 Å and all of the Co1–Co2 pairs at 6.19 Å)", "energy_meV_per_magnetic_atom": -8.5}, {"order": "spins opposed in all of the Co1–Co2 pairs at 3.07 Å, none of the Co1–Co1 pairs at 3.07 Å, none at 4.30 Å, none at 4.39 Å and none of the Co1–Co2 pairs at 6.19 Å (0.2 to 1.2 μB on Co)", "energy_meV_per_magnetic_atom": -3.4}, {"order": "spins opposed in none of the Co1–Co2 pairs at 3.07 Å, half of the Co1–Co1 pairs at 3.07 Å, all at 4.30 Å, all at 4.39 Å and none of the Co1–Co2 pairs at 6.19 Å", "energy_meV_per_magnetic_atom": -3.1}, {"order": "parallel spins (0.2 to 1.2 μB on Co)", "energy_meV_per_magnetic_atom": 0}]}, "structure": {"origin_choice": 2, "cell": {"a": 4.28, "b": 4.398, "c": 9.355}, "sites": [["Sc", "2a", 0.25, 0.25, 0.1724], ["Co", "2b", 0.25, 0.75, 0.0039], ["Co", "2b", 0.25, 0.75, 0.3359], ["Sn", "2a", 0.25, 0.25, 0.4941], ["Sn", "2a", 0.25, 0.25, 0.8333]], "relaxed_in": "r²SCAN", "starting_structure": "a calculated one from the Alexandria database"}, "ground_state": {"method": "r²SCAN", "program": "dft", "energy_above_hull_meV_per_atom": 65}, "notes_on_the_results": {"notes": ["By their coarse meshes of k-points, the list's energies can be several meV off.", "Spins are opposed in half of the Co1–Co1 pairs at 3.07 Å and in none of the Co1–Co2 pairs at 3.11 Å. The spins form (111) layers 1.0 Å apart, three up and three down.", "This is the lowest state found from 11 collinear starts. The list's distances and energies, per Co, are from rougher runs with fewer k-points, on the structure relaxed from parallel spins. With the two compared states relaxed and with the full k-points, this state lies 10.1 meV per Co below parallel spins. The list leaves out further states, from +11.0 up.", "In its magnetic order, a distortion strains the crystal by up to 0.4%, which is averaged out in the structure that is given."]}}